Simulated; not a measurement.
{"formula": "Rb2RuO4", "space_group": "Pnma", "property": "magnetic ground state among collinear orders", "method": {"name": "r²SCAN", "program": "dft", "known_error": "On insulators without a U in our tests, it told rightly whether a magnet has a net moment or is an antiferromagnet in 124 of 135, missed measured ordered moments by 0.4 μB on average, and gave an order to 9 of 22 that really have none. Its competing phases and elements may have used any of our builds. Put on one zero, their energies agreed within 0.13 meV per atom in nine of ten, but about one magnetic run in fifty ended in another state."}, "notes": ["The moments are spins alone, and a site's is that within a sphere whose radius is about 0.4 of its atom's shortest bond. That holds only a third to three quarters of a 4d or 5d ion's spin.", "A label such as O1 counts that element's sites, in the structure's order."], "caution": "Some of these results are doubtful; see the notes after them.", "structure": {"cell": {"a": 8.098, "b": 6.219, "c": 11.041}, "sites": [["Rb", "4c", 0.007, 0.25, 0.2045], ["Rb", "4c", 0.342, 0.25, 0.9203], ["Ru", "4c", 0.2811, 0.25, 0.5778], ["O", "4c", 0.1956, 0.25, 0.4291], ["O", "4c", 0.4984, 0.25, 0.5758], ["O", "8d", 0.2024, 0.0182, 0.6513]], "relaxed_in": "r²SCAN", "starting_structure": "a calculated one from the Materials Project"}, "values": {"magnetic_order": "antiferromagnetic", "kind_of_order_is_decided_in_this_method": true, "net_moment_μB_per_formula_unit": 0.0, "site_moments_μB": {"Ru": [0.79, -0.79], "O1": [0.18, -0.18], "O2": [0.17, -0.17], "O3": [0.18, -0.18]}, "list_of_orders": [{"order": "the ground state's order (spins opposed in half of the Ru–Ru pairs at 5.02 Å and all at 5.55 Å)", "energy_meV_per_magnetic_atom": -3.6}, {"order": "spins opposed in all of the Ru–Ru pairs at 5.02 Å and all at 5.55 Å", "energy_meV_per_magnetic_atom": -3.0}, {"order": "spins opposed in half of the Ru–Ru pairs at 5.02 Å and half at 5.55 Å", "energy_meV_per_magnetic_atom": -2.9}, {"order": "spins opposed in half of the Ru–Ru pairs at 5.02 Å and none at 5.55 Å", "energy_meV_per_magnetic_atom": -2.2}, {"order": "parallel spins", "energy_meV_per_magnetic_atom": 0}]}, "ground_state": {"method": "r²SCAN", "program": "dft", "energy_above_hull_meV_per_atom": 0}, "notes_on_the_results": {"notes": ["By their coarse meshes of k-points, the list's energies can be several meV off.", "In a separate calculation of its elastic constants at 0 K, a strain lowered the structure's energy, so it came out mechanically unstable. These values are for it undistorted.", "Learned potentials relaxed some other structures of this formula and put them higher, and DFT didn't calculate them, so one may still be lower.", "Spins are opposed in half of the Ru–Ru pairs at 5.02 Å and in all at 5.55 Å. The spins form (210) layers 1.3 to 2.1 Å apart, two up and two down.", "This is the lowest state found from 11 collinear starts. The list's distances and energies, per Ru, are from rougher runs with fewer k-points, on the structure relaxed from parallel spins. With the full k-points, and relaxed only where that promised a gain, this state lies 3.6 meV per Ru below parallel spins. Relaxing this order promised next to no gain, so its structure is the one to which the parallel start relaxed. The list leaves out further states, from −2.0 up.", "Without a U, the gap in r²SCAN of a compound with moments on an open d shell can be several times too narrow.", "The ground state leaves out spin–orbit coupling, which is strong on Ru, and can change or remove the moments, and with them the order and any gap."]}}